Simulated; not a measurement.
{"formula": "HfI4", "space_group": "C2/c", "property": "point defect", "of": {"defect": "interstitial Cu"}, "method": {"name": "HSE06 supercell at one k-point, with the atoms held where r²SCAN+rVV10 left them after a search in PBEsol, and corrected for its size", "program": "VASP 6.6.1, with our DFT code for the band gap and the permittivities, and pydefect 0.10.1 for the correction"}, "notes": ["Charges from +3 to −1 were calculated, in a supercell of 60 atoms whose images lie 11.8 Å apart. There, at one mean-value k-point, away from Γ, VASP relaxed 17 defect structures with PBEsol, and then, with r²SCAN+rVV10, the best at each charge that the defect held. A relaxation stops, often at its first step in the second functional, once it is predicted to gain under 4 meV more in the first or 8 meV in the second, and that gain is counted. One that runs out of steps may have up to 50 meV left. The size correction (after Kumagai and Oba) uses a static permittivity of 5.5 to 9.0 by axis.", "Where Cu has a partly filled d or f shell, its levels are less sure, since its structures and spins come from semilocal functionals, and a hybrid too can misplace such a shell.", "Each charge's spin was chosen at a k-point that splits degenerate levels, and in PBEsol unless another came close there, so a higher one may be the true one. Only its likeliest places were calculated, so a lower one may have been missed. Only the nearest neighbours are listed, so longer bonds may be left out.", "The remaining notes are on the crystal's structure and ground state.", "The gap of a halide in r²SCAN+rVV10 is typically 25 to 35% too narrow, by our tests.", "With spin–orbit coupling a gap in r²SCAN+rVV10 is usually too narrow, so it needn't be nearer the real one than the gap without."], "caution": "Some of these results are doubtful; see the notes after them.", "structure": {"cell": {"a": 11.801, "b": 11.813, "c": 12.918, "beta": 116.36}, "sites": [["Hf", "8f", 0.0772, 0.1385, 0.1248], ["I", "8f", 0.0535, 0.3658, 0.115], ["I", "8f", 0.0633, 0.1161, 0.6201], ["I", "8f", 0.1742, 0.1172, 0.37], ["I", "8f", 0.1898, 0.3759, 0.8645]], "relaxed_in": "r²SCAN+rVV10", "starting_structure": "a measured one from the Crystallography Open Database"}, "values": {"host_band_gap_eV": 2.86, "stable_charges": [1, 0, -1], "transition_levels": [{"charges": "+1/0", "above_valence_band_eV": 2.35, "below_conduction_band_eV": 0.51}, {"charges": "0/-1", "above_valence_band_eV": 2.64, "below_conduction_band_eV": 0.23}]}, "ground_state": {"method": "r²SCAN+rVV10", "program": "our DFT code", "energy_above_hull_meV_per_atom": 0, "magnetic_order": "none"}, "notes_on_the_results": {"notes": ["VASP then ran HSE06 on five of the defect's structures and on the perfect cell, with the atoms held. Those are the states that were stable in r²SCAN or might become so, with any other spin that lay lowest in PBEsol but that neither of the two could hold, and the hybrid hasn't tested any other charge. The valence-band top is the perfect cell's highest level, moved by r²SCAN's step from its k-point to the true top, and the gap of 2.9 eV is HSE06's by our DFT code. These values leave out spin–orbit coupling, which narrows the ground state's gap by 0.28 eV.", "As the Fermi level rises through the gap, the defect's charge goes from +1 to 0, then −1. (+1/0) lies 2.35 eV above the valence-band top and 0.51 eV below the conduction-band bottom. (0/−1) lies 2.64 eV above the valence-band top and 0.23 eV below the conduction-band bottom.", "Counting from the valence-band top, the study from r²SCAN+rVV10's energies, in the same gap, has (+1/0) at 2.17 eV; (0/−1) unsettled at 2.58 eV. That study's energy at a charge of 0 isn't plain r²SCAN's, whose self-interaction tends to spread a carrier. The trapped electron's energy is taken from its orbital, as calculated in the same structure without that carrier.", "At a charge of +1, it has 4 I at 2.56 to 2.62 Å. At a charge of 0, with one unpaired electron and 90% of the atoms' spin on two Hf, it has 4 I at 2.53 to 2.68 Å. At a charge of −1, it has 2 I at 2.53 Å and 2 Hf at 2.59 Å.", "With self-interaction taken out, the study in r²SCAN traps an electron 0.69 eV from the conduction-band bottom, at a charge of 0. Methods can differ by half an eV or more on such a carrier, even on one structure.", "HSE06 often makes so wide a gap too narrow, by a few tenths of an eV or, in the widest, by over 2 eV, so levels may lie further from one edge or both than is given, and one just inside the true gap may be missed.", "The remaining notes are on the crystal's structure and ground state.", "The ground state's band edges weren't searched for again with spin–orbit coupling, so its gap with that may be too wide."], "on_the_method": {"known_error": "This sort of defect wasn't checked systematically, but donors' levels deeper than 0.1 eV were 0.3 eV from measured ones on average, and anion vacancies' 0.5 eV."}}, "run_times": {"this_property": ["Our DFT code, r²SCAN single point (20 atoms, 12 k-points): 16 s on 4 vCPUs (AMD EPYC).", "Our DFT code, r²SCAN single point (20 atoms, 75 k-points): 20 s on 16 vCPUs (AMD EPYC).", "Our DFT code, r²SCAN single point with band energies, 2 runs (20 atoms): 16 s (30 k-points, bands at 4 k-points) and 37 s (12 k-points, bands at 42 k-points) on 16 vCPUs.", "Our DFT code, r²SCAN single point with band energies (20 atoms, 12 k-points, bands at 5 k-points): 25 s on 4 vCPUs (AMD EPYC).", "Our DFT code, HSE06 single point with band energies (20 atoms, 12 k-points, bands at 1 k-point): 6.4 min on 32 vCPUs (Intel Xeon).", "Our DFT code, r²SCAN DFPT Γ-point phonons, permittivity and Born charges with their ground state (20 atoms, 24 k-points, further k-points of its own for the field's response): 4.4 min on 16 vCPUs (Intel Xeon).", "pydefect, finite-size charge corrections, 30 runs: 2 to 3 s each on 4 vCPUs, summing to 75 s.", "Its runs, timed or not, include those on the perfect crystal, and the semilocal search for the defect's structures."]}}